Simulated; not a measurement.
{"series": "Al(CH3)2* + NiCl2* → Al(CH3)2Cl* + NiCl*, on the clean faces of conductors", "what_changes": "the face", "about": "These values are gathered from the members' own records, and the series may have further members that aren't given here. A pair of members is compared in the methods that have both. The methods disagree on it if two put it in opposite orders, each by more than any stated margin, and it's otherwise too close to tell if one is within that margin. Signs are counted likewise. A percentage is null where the mean size is within the margin. Agreement between methods doesn't show that they're right.", "quantities": [{"quantity": "the reaction's energy, in eV", "methods_and_checks": ["Plane-wave PAW DFT. rev-vdW-DF2 made the structures and vibrations, from starts that learned potentials proposed, and r²SCAN+rVV10, optB88-vdW and RPBE are single points on those structures. optB88-vdW is close kin to rev-vdW-DF2, so their agreement shows little, and RPBE has no dispersion, so it binds large fragments too weakly. A star marks what is adsorbed. Each fragment is alone in its cell on a clean face, where a film that grows is crowded and rough. Energies are electronic, with no zero-point energy unless they say so. Against 9 binding energies of H, O and small molecules on Ru, Rh and Ir, derived from measurements, the mean absolute error was 0.33 eV (29% of the mean size) in rev-vdW-DF2, 0.49 (43%) in r²SCAN+rVV10, 0.33 (29%) in optB88-vdW and 0.29 (25%) in RPBE. In rev-vdW-DF2, all of them were too strong. RPBE's error is mostly that of NH₃ and two alkanes, which it binds too weakly or not at all. In rev-vdW-DF2, 7 differences between them of over 0.2 eV (0.61 on average) were 25% off, and 100% had the right sign. So rev-vdW-DF2 missed our pass mark (0.2 eV and 25%, with differences under 50% off and 85% right in sign). Trends between faces are barely tested. No measured case had a halogen, a precursor or a large ligand, or was on Mo or a compound. In all 26 whole reactions that were checked against tabulated enthalpies (of metal halides, carbonyls and RuO₄), all four methods put the way from the gaseous precursor to the film too far uphill, by a mean 1.6 to 1.9 eV a molecule (47% to 57% of the mean size). Their spread doesn't show this error, and how it's shared among the steps is unknown."], "members": [{"member": "Ni(111)", "note": "Al(CH3)2Cl* has a pose 0.14 eV lower in rev-vdW-DF2 that counts as broken, though its Al–C distance is only 2.81 Å, so its energy depends on where a bond is taken to end.", "rev-vdW-DF2": 0.35, "r²SCAN+rVV10": 0.24, "RPBE": 0.36}, {"member": "NiAl(100)", "rev-vdW-DF2": 0.03, "r²SCAN+rVV10": 0.15, "optB88-vdW": -0.03, "RPBE": 0.06}, {"member": "NiAl(110)", "rev-vdW-DF2": -0.04, "r²SCAN+rVV10": 0.06, "optB88-vdW": -0.12, "RPBE": 0.0}, {"member": "Ni₂Al₃(10-11)", "rev-vdW-DF2": -0.18, "r²SCAN+rVV10": -0.01, "optB88-vdW": -0.24, "RPBE": -0.15}]}, {"quantity": "the barrier, as the rise from the reactants to the highest of them, the top and the products, in eV", "methods_and_checks": ["Plane-wave PAW DFT. rev-vdW-DF2 made the structures and vibrations, from starts that learned potentials proposed, and r²SCAN+rVV10, optB88-vdW and RPBE are single points on those structures. optB88-vdW is close kin to rev-vdW-DF2, so their agreement shows little, and RPBE has no dispersion, so it binds large fragments too weakly. A star marks what is adsorbed. Each fragment is alone in its cell on a clean face, where a film that grows is crowded and rough. Energies are electronic, with no zero-point energy unless they say so. Against 15 barriers of small molecules on Ru, Rh, Ir and NiAl, derived from measurements (three are those of functionals that match molecular beams, one of them RPBE), the mean absolute error was 0.41 eV (46% of the mean size) in rev-vdW-DF2, 0.50 (55%) in r²SCAN+rVV10, 0.35 (39%) in optB88-vdW and 0.16 (18%) in RPBE. On average rev-vdW-DF2 put the 7 from the gas 0.56 eV (77%) too low, the 5 splittings on the surface 0.29 eV (31%) too low and the 3 recombinations 0.28 eV (22%) too high. In rev-vdW-DF2, 29 differences between them of over 0.2 eV (0.87 on average) were 58% off, and 86% had the right sign. So rev-vdW-DF2 missed our pass mark (0.2 eV and 25%, with differences under 50% off and 85% right in sign). RPBE met it. Trends between faces are barely tested. No measured case had a halogen, a precursor or a large ligand, or was on Mo or a silicide. In all 26 whole reactions that were checked against tabulated enthalpies (of metal halides, carbonyls and RuO₄), all four methods put the way from the gaseous precursor to the film too far uphill, by a mean 1.6 to 1.9 eV a molecule (47% to 57% of the mean size). Their spread doesn't show this error, and how it's shared among the steps is unknown."], "members": [{"member": "Ni(111)", "note": "On the lowest proposed path DFT couldn't converge this step's saddle, so the barrier is only an estimate, which may be too high or too low. Al(CH3)2Cl* has a pose 0.14 eV lower in rev-vdW-DF2 that counts as broken, though its Al–C distance is only 2.81 Å, so its energy depends on where a bond is taken to end.", "rev-vdW-DF2": 0.39, "r²SCAN+rVV10": 0.29, "optB88-vdW": 0.34, "RPBE": 0.51}, {"member": "NiAl(100)", "note": "Further bonds part past its top. ", "rev-vdW-DF2": 0.43, "r²SCAN+rVV10": 0.53, "optB88-vdW": 0.4, "RPBE": 0.55}, {"member": "NiAl(110)", "r²SCAN+rVV10": 0.34, "optB88-vdW": 0.36, "RPBE": 0.6}, {"member": "Ni₂Al₃(10-11)", "rev-vdW-DF2": 0.11, "r²SCAN+rVV10": 0.22, "optB88-vdW": 0.08, "RPBE": 0.32}]}]}